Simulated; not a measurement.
{"formula": "KAu2F7", "space_group": "C2/c", "property": "spin–orbit splittings at the band edges", "method": {"name": "r²SCAN with spin–orbit coupling", "program": "dft", "known_error": "In our tests on 11 semiconductors with no atom heavier than tellurium, r²SCAN's split-off energies were typically 5% under the measured ones (in Carrier and Wei, arXiv:cond-mat/0403409), while its gaps are usually too narrow, and its spin splittings have had only one test against measurement (Sakano et al., arXiv:1205.3005)."}, "notes": ["The bands, and so the gap, were made self-consistent with spin–orbit coupling, with no atom moved.", "The crystal has an inversion, which with time reversal keeps every level twofold, so no band's spins are split.", "Coordinates of k are in the reciprocal axes of the conventional cell.", "The remaining notes are on the crystal's structure and ground state.", "In our tests on compounds of Rh, Ir, Pd, Pt or Au with oxygen or a halogen, the gap in r²SCAN was typically 30 to 50% narrower than HSE06's, which may itself be too wide.", "With spin–orbit coupling a gap in r²SCAN is usually too narrow, so it needn't be nearer the real one than the gap without."], "caution": "The crystal's structure or ground state is in some doubt; see the notes after the results.", "values": {"r²SCAN_gap_without_the_coupling_eV": 2.45, "r²SCAN_gap_with_the_coupling_eV": 2.33, "valence_top_at": "near k = (0.67, 0, −0.33)", "conduction_bottom_at": "near k = (0.46, 0.04, −0.04)", "valence_spin_splitting_meV": 0, "valence_spin_splitting_coefficient_α_eV_Å": 0, "conduction_spin_splitting_meV": 0, "conduction_spin_splitting_coefficient_α_eV_Å": 0}, "structure": {"cell": {"a": 10.484, "b": 9.325, "c": 7.337, "beta": 109.67}, "sites": [["K", "4e", 0, 0.1726, 0.25], ["Au", "8f", 0.1799, 0.4174, 0.8603], ["F", "4e", 0, 0.6795, 0.25], ["F", "8f", 0.1427, 0.0039, 0.0317], ["F", "8f", 0.0995, 0.4186, 0.4388], ["F", "8f", 0.2627, 0.2513, 0.7905]], "relaxed_in": "r²SCAN", "starting_structure": "a guess, made by putting other elements into another crystal's structure, and relaxing or resizing it with learned potentials"}, "ground_state": {"method": "r²SCAN", "program": "dft", "energy_above_hull_meV_per_atom": 15, "magnetic_order": "none"}, "notes_on_the_results": {"notes": ["Without the coupling, neither edge is a threefold level that lies clear of the other bands, so no split-off energy is given.", "The remaining notes are on the crystal's structure and ground state.", "The crystal's relaxation moved far from the starting structure."]}, "run_times": {"this_property": ["r²SCAN+SOC single point with band energies (20 atoms, 36 k-points, with a search for the band edges over many further k-points): 28 s on 16 vCPUs (Intel Xeon)."]}}